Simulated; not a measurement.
{"formula": "SmCd2", "space_group": "P6/mmm", "property": "optical response and colour of a metal", "method": {"name": "r²SCAN", "program": "our DFT code", "known_error": "In our tests on 21 metals, its reflectance near 633 nm missed the measured one by 4 percentage points in the median, but by 19 to 28 in copper, TiN and AuAl₂, and in an earlier test by 38 in VN."}, "notes": ["The spectrum is that of independent particles, without local fields or spin–orbit coupling. The free electrons' damping isn't calculated, but taken as 0.1 eV. The transitions between bands are smeared by 0.1 eV, and their lifetimes, which would smooth peaks and dips, are left out.", "A reflectance is a flat surface's at normal incidence, and the colour is that of its mirror reflection in daylight. They and ε are means over polarisations. The film is free-standing and has that mean ε, and the sunlight is AM1.5G. The sphere is far smaller than the wavelength, and a value for a range is a mean over photon energy. The dip is the lowest clear local minimum from 390 to 750 nm, and its place is only rough.", "These are the figures of the magnetic order that is given, and can change much with that order. The plasma energy and colour can be far off if the moments are false. The 4f electrons of Sm are held in the core, so every transition from or to them is missing.", "The lowest plasmon is taken as the first energy at which ε₁ rises through zero with an ε₂ under 2, or under 5 if that zero is sharp. The strongest peak of energy loss can lie far higher.", "The remaining notes are on the crystal's structure and ground state.", "A measured crystal that otherwise matches it is reported with a distortion to a lower symmetry, which the calculated one lacks.", "Sm is calculated as trivalent, with its 4f electrons held in the core, so their moment and levels are left out. Its PAW file is pslibrary's, regenerated with an added f projector that was set by agreement with VASP."], "caution": "The crystal's structure or ground state is in some doubt; see the notes after the results.", "structure": {"cell": {"a": 4.953, "c": 3.544}, "sites": [["Sm", "1a", 0, 0, 0], ["Cd", "2d", "1/3", "2/3", 0.5]], "relaxed_in": "r²SCAN", "starting_structure": "a measured one from the Crystallography Open Database"}, "values": {"unscreened_plasma_energy_of_free_electrons_eV": 4.79, "least_unscreened_plasma_energy_over_polarisations_eV": 4.16, "polarisation_of_plasmon_and_onset": "along c", "lowest_plasmon_eV": 7.23, "interband_onset_eV": null, "reflectance_percent": {"450 nm": 45, "550 nm": 45, "633 nm": 55, "650 nm": 57}, "permittivity_at_633_nm": {"ε1": -6.0, "ε2": 12}, "dip_in_reflectance": {"wavelength_nm": 500, "reflectance_percent": 43}, "interband_ε2": {"0.5 eV": 24, "0.75 eV": 22, "1 eV": 26, "1.25 eV": 21, "1.5 eV": 24, "2 eV": 11, "3 eV": 12, "5 eV": 8.1}, "plasmonic_quality_−ε1/ε2_at_633_nm": 0.52, "colour_CIELAB": {"L*": 74, "a*": 6, "b*": 3, "C*": 7}, "sunlight_absorbed_by_an_opaque_piece_percent": 43, "daylight_through_a_10_nm_film_percent": 41, "width_of_hyperbolic_range_eV": 0.0, "absorption_of_a_small_sphere_in_water_um2_per_um3": {"400 to 700 nm": 20, "700 to 1350 nm": 6.4}, "mean_interband_ε2_from_800_to_2500_nm": 23}, "ground_state": {"method": "r²SCAN", "program": "our DFT code", "energy_above_hull_meV_per_atom": 0, "magnetic_order_without_4f_moments": "ferromagnetic", "kind_of_order_is_decided_in_this_method": false}, "notes_on_the_results": {"notes": ["The free electrons' plasma energy is 4.79 eV (4.2 across c and 5.9 along c). The plasmon is given for light polarised along c, where the crystal conducts best. With the transitions between bands, the lowest plasmon lies at 7.23 eV, where that polarisation's ε₁ rises through zero and ε₂, with the free electrons' part, is 2.0. By axis, the lowest plasmons are: none under 8 eV (a zero at 2.06 eV is too damped) across c and 7.23 eV along c.", "Up to 8 eV, the mean ε₂ of the transitions between bands has local peaks of 26 at 1.0 eV, 13 at 3.6 eV and 8.1 at 5.0 eV. For light polarised along c, the ε₂ of the transitions between bands is already over 1 at 0.3 eV, the lowest energy that is looked at, so no onset is given. A clear window, in which it stays under 1 just above the plasmon, is looked for only where the plasmon lies under 5 eV.", "At 633 nm, by axis, ε is −1.4 + 10i across c and −15 + 14i along c. Depending on the polarisation, it reflects 46% across c and 74% along c, a contrast of 28 points.", "Between 0.5 and 5 eV, a small sphere of it in water absorbs with its most prominent peak at 4.52 eV, where its cross-section for each volume is 84 μm² per μm³ and ε is −2.1 + 5.1i for the polarisation that absorbs most. The sphere's plasmon needs ε₁ near −3.5 and a small ε₂.", "From 2.07 eV to 3.56 eV, ε₁ is negative for one polarisation and positive for another, and that is the widest of several such stretches. But to count as hyperbolic it has to be larger in size than ε₂ in both, and no such range is 0.05 eV wide. Within that stretch it comes nearest at 2.60 eV, where ε is 5.7 + 10i across c and −5.8 + 8.4i along c.", "The remaining notes are on the crystal's structure and ground state.", "The crystal's relaxation began in space group P-3m1 with 3 atoms in the primitive cell, and ended within 0.03 Å of the higher symmetry of space group P6/mmm.", "The magnetic order is undecided, since the lowest states are too close to rank with confidence. DFT often gives a metal weak moments, outside its 4f shells, that the real one lacks, so this one's may not be real."]}, "run_times": {"this_property": ["Our DFT code, r²SCAN single point with independent-particle optics (3 atoms, 3,087 k-points, 27 empty bands, spin-polarised): 12 min on 4 vCPUs (AMD EPYC)."]}}